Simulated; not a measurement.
{"formula": "C10H8CdN6S2", "space_group": "Cmce", "property": "point defect", "of": {"defect": "C vacancy", "site": ["C", "16g", 0.1719, 0.1665, 0.1468]}, "method": {"name": "HSE06 supercell at one k-point, with the atoms held where r²SCAN+rVV10 left them after a search in PBEsol, and corrected for its size", "program": "VASP 6.6.1, with our DFT code for the band gap and the permittivities, and pydefect 0.10.1 for the correction"}, "notes": ["VASP then ran HSE06 on one of the defect's structures and on the perfect cell, with the atoms held. Those are the states that were stable in r²SCAN or might become so, and the hybrid hasn't tested any other charge. The valence-band top is the perfect cell's highest level, moved by r²SCAN's step from its k-point to the true top, and the gap of 3.2 eV is HSE06's by our DFT code.", "Only the nearest neighbours are listed, so longer bonds may be left out.", "The remaining notes are on the crystal's structure and ground state.", "The gap in r²SCAN+rVV10 is typically 20 to 30% too narrow, by our tests."], "caution": "Some of these results are doubtful; see the notes after them.", "structure": {"cell": {"a": 9.979, "b": 14.988, "c": 8.576}, "sites": [["Cd", "4a", 0, 0, 0], ["C", "8e", 0.25, 0.0363, 0.25], ["C", "8e", 0.25, 0.2147, 0.25], ["C", "8f", 0, 0.1217, 0.6983], ["C", "16g", 0.1719, 0.1665, 0.1468], ["N", "8f", 0, 0.1167, 0.8363], ["N", "16g", 0.1687, 0.0772, 0.1501], ["H", "8e", 0.25, 0.2868, 0.25], ["H", "8e", 0.25, 0.4639, 0.25], ["H", "16g", 0.1102, 0.1991, 0.0596], ["S", "8f", 0, 0.1307, 0.5114]], "relaxed_in": "r²SCAN+rVV10", "starting_structure": "a measured one from the Crystallography Open Database"}, "values": {"host_band_gap_eV": 3.15, "stable_charges": [0], "further_charges_may_be_stable": true, "transition_levels": []}, "ground_state": {"method": "r²SCAN+rVV10", "program": "our DFT code", "energy_above_hull_meV_per_atom": 245, "magnetic_order": "none"}, "notes_on_the_results": {"notes": ["Charges from +2 to −2 were calculated, in a supercell of 108 atoms whose images lie 10.0 Å apart. There, at one mean-value k-point, away from Γ, VASP relaxed ten defect structures with PBEsol, and then, with r²SCAN+rVV10, the best at each charge that the defect held. A relaxation stops, often at its first step in the second functional, once it is predicted to gain under 4 meV more in the first or 8 meV in the second, and that gain is counted. One that runs out of steps may have up to 50 meV left. The size correction (after Kumagai and Oba) uses a static permittivity of 3.8 to 5.2 by axis. Of three sites it is on the one that is lowest at a charge of 0, by 2.78 and 3.48 eV in PBEsol. Its other charges were started only there, and on another site its levels may differ. Of the four sites that C has, only three were calculated.", "The defect seems to be neutral at every Fermi level, with no level found in the gap. No positive state was found to be stable in the gap. No negative state was found to be stable in the gap.", "Counting from the valence-band top, the study from r²SCAN+rVV10's energies, in the same gap, has no level in the gap.", "At a charge of 0, one H atom nearby moves 1.1 Å, and then has 1 N at 1.02 Å, while 2 other H atoms move 0.6 to 0.8 Å towards the site, and 3 atoms have between them formed 1 H–N bond of 1.02 Å and 1 C–N bond of 1.37 Å.", "The study in r²SCAN has these doubts, which the hybrid hasn't tested. A separate search, for the crystal's doping limits, found this defect lower, with a formation energy at the valence-band top of 5.53 eV at a charge of −2, though perhaps on another site. So a stable charge or a level may be missing or wrong here.", "HSE06 often makes so wide a gap too narrow, by a few tenths of an eV or, in the widest, by over 2 eV, so levels may lie further from one edge or both than is given, and one just inside the true gap may be missed.", "The remaining notes are on the crystal's structure and ground state.", "Its volume ends 6% smaller than in the measured structure from which it began. The calculation leaves out thermal and zero-point expansion."], "on_the_method": {"known_error": "This sort of defect wasn't checked systematically, but donors' levels deeper than 0.1 eV were 0.3 eV from measured ones on average, and anion vacancies' 0.5 eV."}}, "run_times": {"this_property": ["Our DFT code, r²SCAN single point (54 atoms, 16 k-points): 23 s on 4 vCPUs (AMD EPYC).", "Our DFT code, r²SCAN single point (54 atoms, 72 k-points): 13 s on 16 vCPUs (AMD EPYC).", "Our DFT code, r²SCAN single point with band energies, 3 runs (54 atoms, 16 k-points): from 12 s (bands at 14 k-points) to 21 s (bands at 59 k-points) on 16 vCPUs (AMD EPYC), summing to 50 s.", "Our DFT code, HSE06 single point with band energies (54 atoms, 3×3×3 k-mesh, bands at 4 k-points): 5.0 min on 32 vCPUs (Intel Xeon).", "Our DFT code, r²SCAN single point with band energies (54 atoms, 36 k-points, bands at 4 k-points): 11 s on 16 vCPUs (AMD EPYC).", "Our DFT code, r²SCAN DFPT Γ-point phonons, permittivity and Born charges with their ground state (54 atoms, 36 k-points, further k-points of its own for the field's response): 1.7 min on 16 vCPUs (AMD EPYC).", "pydefect, finite-size charge corrections, 10 runs: 2 to 3 s each on 4 vCPUs (AMD EPYC), summing to 22 s.", "Its runs, timed or not, include those on the perfect crystal, and the semilocal search for the defect's structures."]}}